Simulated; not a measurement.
{"formula": "SrPb3Br8", "space_group": "R-3m", "property": "one free layer's structure and bands, and the energy to peel it off the crystal", "method": {"name": "r²SCAN+rVV10, with HSE06 for the gap that is marked so", "program": "dft", "known_error": "In our tests its exfoliation energies lay within the wide scatter of measurements for three crystals and 35% under the one measurement for a fourth, the gaps of 11 monolayers were on average a fifth narrower than tunnelling spectra give on a substrate (which itself narrows them), and the ionisation energies of three dichalcogenides were within 0.15 eV of the usual values on a substrate, so that with the narrow gaps their affinities came out 0.4 to 0.6 eV too large, while wide-gap BN's ionisation energy was 1.5 eV too small. Those tests were all without HSE06."}, "notes": ["The layer's other figures leave out spin–orbit coupling.", "The shortest contact between the crystal's layers is Br–Br.", "The layer was relaxed with about 14 Å of vacuum between its images, keeping its symmetry, and wasn't tested for distortions or unstable vibrations. Its cell is converged to about 0.3% by its stress, with any steps made between relaxations in fixed cells.", "The space group and the ground state are the bulk crystal's, as are the sizes of the errors in the later notes, though their warnings about the method hold for the layer too.", "The remaining notes are on the crystal's structure and ground state.", "Without spin–orbit coupling, the gap in r²SCAN+rVV10 of a halide of Tl or Pb is typically about 10% too narrow.", "With spin–orbit coupling a gap in r²SCAN+rVV10 is usually too narrow, so it needn't be nearer the real one than the gap without."], "caution": "Some of these results are doubtful; see the notes after them.", "structure": {"free_layer": {"layer_group_in_its_standard_setting": "p-3m1", "cell": {"a": 8.859, "b": 8.859, "gamma": 120.0}, "columns": ["element", "x", "y", "height_Å"], "atoms": [["Sr", 0.0, 0.0, 0.0], ["Pb", 0.0, 0.5, 0.0], ["Pb", 0.5, 0.0, 0.0], ["Pb", 0.5, 0.5, 0.0], ["Br", 0.6667, 0.3333, -1.665], ["Br", 0.1669, 0.3338, -1.645], ["Br", 0.1669, 0.8331, -1.645], ["Br", 0.6662, 0.8331, -1.645], ["Br", 0.3338, 0.1669, 1.645], ["Br", 0.8331, 0.1669, 1.645], ["Br", 0.8331, 0.6662, 1.645], ["Br", 0.3333, 0.6667, 1.665]], "relaxed_in": "r²SCAN+rVV10"}, "bulk_crystal": {"cell": {"a": 8.973, "c": 18.264}, "sites": [["Sr", "3a", 0, 0, 0], ["Pb", "9e", 0.5, 0, 0], ["Br", "6c", 0, 0, 0.2447], ["Br", "18h", 0.1662, 0.8338, 0.5794]], "relaxed_in": "r²SCAN+rVV10", "starting_structure": "a calculated one from the Alexandria database"}}, "values": {"exfoliation_energy_meV_per_Å2": 10.6, "exfoliation_energy_meV_per_atom": 62, "layer_band_gap_eV": 3.43, "layer_gap_is_direct": false, "layer_least_direct_gap_eV": 3.86, "layer_valence_top_at": "K", "layer_conduction_bottom_at": "Γ", "layer_band_gap_hse06_eV": 3.89, "layer_band_gap_with_spin_orbit_eV": 2.88, "layer_ionisation_energy_eV": 7.26, "layer_electron_affinity_eV": 3.83, "layer_magnetic_order": "none", "layer_thickness_between_outermost_nuclei_Å": 3.33, "layer_strain_when_freed_percent": -1.3, "layer_spacing_in_the_crystal_Å": 6.09, "shortest_contact_between_layers_Å": 3.87}, "ground_state": {"method": "r²SCAN+rVV10", "program": "dft", "energy_above_hull_meV_per_atom": 42, "magnetic_order": "none"}, "notes_on_the_results": {"notes": ["Where the edges lie is less sure than the gap, since other valleys may come close.", "In HSE06, by the DFT code, at the same positions and without spin–orbit coupling, the layer's gap is 3.89 eV, indirect by 0.45 eV. The crystal's gap in HSE06 is 3.66 eV.", "In the DFT code's r²SCAN+rVV10, the layer's gap is 2.88 eV with spin–orbit coupling and 3.43 eV without."]}, "run_times": {"this_property": ["r²SCAN+rVV10 single point, 10 runs (12 atoms): from 8 s (45 k-points) to 26 s (9 k-points, cell with vacuum) on 4 vCPUs (Intel Xeon), summing to 3.0 min.", "r²SCAN+rVV10 single point (12 atoms, 45 k-points): 5 s on 16 vCPUs (AMD EPYC).", "r²SCAN+rVV10 relaxation in a fixed cell (12 atoms, 9 k-points, cell with vacuum, 4 steps): 5 s on 16 vCPUs (AMD EPYC).", "r²SCAN+rVV10 relaxation in a fixed cell, 2 runs (12 atoms, 9 k-points, cell with vacuum): 21 s (4 steps) and 23 s (5 steps) on 4 vCPUs (Intel Xeon).", "r²SCAN+rVV10 single point with band energies, 4 runs (12 atoms, 9 k-points, cell with vacuum): from 13 s (bands at 44 k-points) to 48 s (bands at 62 k-points) on 16 vCPUs, summing to 2.0 min.", "HSE06 single point with band energies (12 atoms, 9 k-points, bands at 5 k-points, cell with vacuum): 33 s on 32 vCPUs (Intel Xeon).", "HSE06 single point with band energies (12 atoms, 16 k-points, bands at 3 k-points): 19 s on 16 vCPUs (AMD EPYC).", "r²SCAN+rVV10+SOC single point with band energies, 2 runs (12 atoms, 9 k-points, cell with vacuum): 12 s (with a search for the band edges over many further k-points) and 30 s (bands at 11 k-points) on 16 vCPUs.", "Together these used 83 vCPU-minutes."]}}